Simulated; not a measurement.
{"formula": "Mn3FeIr4", "space_group": "Pmmm", "property": "magnetic ground state among collinear orders", "method": {"name": "r²SCAN", "program": "dft", "known_error": "On metals of V to Ni other than oxides and halides in our tests, it told rightly whether a magnet has a net moment or is an antiferromagnet in 82 of 96, made strong magnets' net moments 14% too large on average, and gave moments to 13 of 22 that have no magnetic order. Its competing phases and elements may have used any of our builds. Put on one zero, their energies agreed within 0.13 meV per atom in nine of ten, but about one magnetic run in fifty ended in another state."}, "notes": ["The moments are spins alone, and a site's is that within a sphere whose radius is about 0.4 of its atom's shortest bond.", "A label such as Mn1 counts that element's sites, in the structure's order.", "The values with spin–orbit coupling rest on a further run, with no atom moved and the spins started along c. All the others leave it out.", "The polarisation is averaged over about 0.1 eV.", "Moments that are too large can reverse the polarisation's sign, as they do in iron.", "r²SCAN puts the magnetic metals Cr, Fe and Co too low in energy beside many of their compounds, so one that has been made can seem unstable, most of all where that element is among its competing phases.", "In our tests r²SCAN made most magnetic metals' net moments too large, a few by over half. A weak moment can be several times too large, and even a large one may not be real.", "r²SCAN's large moments on Mn made several metals' volumes over 5% too large in our tests."], "caution": "Some of these results are doubtful; see the notes after them.", "values": {"magnetic_order": "ferrimagnetic", "kind_of_order_is_decided_in_this_method": true, "net_moment_μB_per_formula_unit": 0.44, "magnetisation_T": 0.047, "site_moments_μB": {"Mn1": 3.48, "Mn2": -3.43, "Fe": 3.15, "Ir1": 0.11, "Ir2": 0.27, "Ir3": 0.18}, "spin_polarisation_at_fermi_level_percent": 23, "with_spin_orbit": {"sizes_of_spin_moments_μB": {"Mn": 3.44, "Fe": 3.15, "Ir": {"from": 0.11, "to": 0.27}}, "net_spin_moment_μB_per_formula_unit": 0.44}, "without_it_on_the_same_k_points": {"sizes_of_spin_moments_μB": {"Mn": 3.45, "Fe": 3.16, "Ir": {"from": 0.11, "to": 0.28}}, "net_spin_moment_μB_per_formula_unit": 0.46}, "list_of_orders": [{"order": "the ground state's order (spins opposed in all of the Fe–Mn2 pairs at 2.75 Å, all of the Mn1–Mn2 pairs at 2.75 Å and none of the Mn1–Mn1 pairs at 3.57 Å)", "energy_meV_per_magnetic_atom": -330}, {"order": "spins opposed in none of the Fe–Mn2 pairs at 2.75 Å, all of the Mn1–Mn2 pairs at 2.75 Å and none of the Mn1–Mn1 pairs at 3.57 Å", "energy_meV_per_magnetic_atom": -255}, {"order": "Fe opposed to Mn (spins opposed in all of the Fe–Mn2 pairs at 2.75 Å, none of the Mn1–Mn2 pairs at 2.75 Å and none of the Mn1–Mn1 pairs at 3.57 Å)", "energy_meV_per_magnetic_atom": -209}, {"order": "parallel spins", "energy_meV_per_magnetic_atom": 0}]}, "structure": {"cell": {"a": 3.571, "b": 3.89, "c": 7.781}, "sites": [["Mn", "1a", 0, 0, 0], ["Mn", "2r", 0, 0.5, 0.2502], ["Fe", "1c", 0, 0, 0.5], ["Ir", "1f", 0.5, 0.5, 0], ["Ir", "1h", 0.5, 0.5, 0.5], ["Ir", "2s", 0.5, 0, 0.2525]], "relaxed_in": "r²SCAN", "starting_structure": "a calculated one from the Alexandria database"}, "ground_state": {"method": "r²SCAN", "program": "dft", "energy_above_hull_meV_per_atom": 30}, "notes_on_the_results": {"notes": ["By their coarse meshes of k-points, the list's energies can be several meV off.", "Spins are opposed in all of the Fe–Mn2 pairs at 2.75 Å and in all of the Mn1–Mn2 pairs at 2.75 Å.", "This is the lowest state found from 35 collinear starts. The list's distances and energies, per Mn or Fe atom, are from rougher runs with fewer k-points, on one structure close to the final one. With the two compared states relaxed and with the full k-points, this state lies 120 meV per Mn or Fe atom below parallel spins. The list leaves out further states, from −143 up."]}}